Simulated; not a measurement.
{"material": "amorphous Si₅₆B₃₂Mg₁₂ oxide", "family": "silicate glasses and oxynitrides", "design": {"base": "Si", "second": "Mg", "second_percent": 12, "third": "B", "third_percent": 32, "fourth": null, "fourth_percent": 0, "nitrogen": 0}, "nominal_atomic_percent": {"B": 11.76, "Mg": 4.41, "O": 63.24, "Si": 20.59}, "method": "One cell of this glass, which learned potentials quenched from the melt and DFT then relaxed. One cell's values scatter about the glass's. Springs kept the hot anions from pairing. So fast a quench leaves more disorder than a real glass has, and the composition may really crystallise or unmix. VASP then calculated the cells in r²SCAN+rVV10 at one k-point, without spin. A cell counts as relaxed if no force is over 0.15 eV/Å. A learned potential proposes how the ions follow a strain or a field, and directions in which it slides are pinned. That can leave one cell's modulus a fifth too high. The moduli are Voigt's averages, an upper bound. Neighbours are counted within 1.32 times the cation's usual distance to its three nearest anions, and their means are over the cations. The mean bond length averages each kind of bond's median. The formation energy is from the elements' crystals and molecules, whose runs had their own cutoff and k-meshes, with no correction. The electrons' responses are plain r²SCAN's. The spectrum is of independent electrons on a finer mesh, with the empty bands raised by HSE06's shift. Tauc's line is fitted where α is 30,000 to 200,000 per cm, and no gap is given where it ends well below the cells' lowest transitions. The index is at 633 nm, from ε∞ in a finite field, with that spectrum's dispersion.", "check_against_measurements": {"summary": "Against measurements on dense films and bulk glasses of oxides and oxynitrides, this method's mean error, and its root-mean-square error in a change, were: density 1% low and 5% (45 cases); Young's modulus 18% low and 21% (29 cases); index 1% high and 3% (34 cases); dielectric constant κ 3% low and 37% (76 cases); Tauc gap 13% low and 23% (31 cases, and 1 with no value). Over amorphous materials of all sorts, they were 1% high and 2% for 50 bond lengths, and 1% high and 13% for 53 coordination numbers. No formation energy or thermal conductivity was compared.", "properties": {"density": {"bar": "met", "least_change_taken_as_resolved": "12%"}, "Young's modulus": {"bar": "missed, with an error in a change of 21% (23% among films), against a bar of 11% and 64% for predicting no change", "least_change_taken_as_resolved": "26%"}, "refractive index": {"bar": "missed, with an error in a change of 4.1% among films, against a bar of 3.5% and 19% for predicting no change", "least_change_taken_as_resolved": "7%"}, "dielectric constant κ": {"bar": "missed, with an error in a change of 37% (45% among films), against a bar of 15% and 90% for predicting no change", "least_change_taken_as_resolved": "57%"}, "Tauc gap": {"bar": "missed, with an error in a change of 23%, against a bar of 9% and 39% for predicting no change", "least_change_taken_as_resolved": "26%"}, "mean bond length": {"bar": "missed, with an error in a change of 2.7% among films, against a bar of 2% and 22% for predicting no change", "least_change_taken_as_resolved": "4%"}, "mean coordination number": {"bar": "missed, with an error in a change of 13% (15% among films), against a bar of 10% and 69% for predicting no change", "least_change_taken_as_resolved": "17%"}}}, "atoms_in_the_cell": {"B": 12, "Mg": 4, "O": 64, "Si": 21}, "density_g_per_cm3": 2.238, "youngs_modulus_gpa": 51.38, "mean_coordination": 3.73, "mean_bond_length_angstrom": 1.606, "formation_energy_ev_per_atom": -2.813, "static_dielectric_constant": 4.646, "refractive_index": 1.496, "tauc_gap_ev": 7.059, "bulk_modulus_gpa": 35.993, "shear_modulus_gpa": 20.355, "electronic_dielectric_constant": 2.213, "hse06_gap_between_levels_at_gamma_ev": 6.128, "failures": [], "structure_from_the_learned_potential": {"cubic_cell_side_angstrom": 11.141, "positions_angstrom": {"B": [[6.508, 5.565, 1.485], [9.873, 8.585, 8.11], [4.125, 4.022, 8.656], [4.155, 4.878, 1.558], [6.117, 0.286, 2.078], [3.956, 9.132, 5.078], [0.559, 0.934, 7.44], [2.767, 11.111, 4.163], [1.231, 9.946, 8.577], [6.471, 8.115, 10.704], [3.512, 3.366, 10.964], [2.524, 9.954, 10.688]], "Mg": [[1.197, 3.199, 9.533], [5.19, 6.718, 3.789], [5.261, 3.807, 5.864], [8.285, 7.164, 3.07]], "O": [[2.074, 9.397, 7.588], [2.676, 5.212, 5.148], [10.883, 9.255, 8.316], [5.758, 0.764, 10.044], [2.183, 1.152, 4.465], [5.983, 5.624, 5.191], [6.32, 7.027, 8.056], [8.978, 1.297, 4.863], [1.536, 9.543, 9.888], [3.214, 3.422, 9.593], [1.774, 8.14, 2.995], [7.624, 5.26, 0.749], [9.475, 3.041, 6.733], [4.923, 8.76, 4.117], [8.259, 5.73, 9.336], [5.487, 7.177, 10.505], [11.084, 0.442, 6.314], [7.564, 8.686, 3.955], [8.155, 5.65, 6.705], [3.239, 4.408, 0.676], [2.724, 9.232, 0.713], [0.375, 1.662, 2.5], [2.715, 10.617, 2.902], [8.253, 10.992, 10.506], [5.458, 4.72, 1.269], [8.999, 10.198, 1.796], [1.619, 6.932, 6.846], [7.301, 3.507, 5.417], [4.307, 3.546, 7.463], [4.967, 0.113, 1.383], [10.344, 10.273, 4.142], [4.785, 5.118, 9.186], [0.672, 2.354, 7.575], [3.379, 10.361, 5.141], [6.48, 6.621, 2.323], [7.011, 10.322, 8.299], [0.427, 9.976, 1.792], [9.918, 6.288, 0.213], [0.734, 4.902, 10.29], [6.22, 10.962, 3.348], [3.724, 7.44, 8.453], [10.626, 3.865, 1.254], [0.381, 4.77, 6.554], [6.278, 10.197, 5.791], [1.994, 3.538, 3.187], [7.77, 7.747, 10.956], [3.775, 5.457, 2.791], [8.835, 7.864, 7.927], [10.231, 7.98, 2.806], [0.238, 2.767, 4.913], [0.463, 6.408, 4.443], [0.741, 6.084, 1.742], [8.824, 10.334, 6.377], [7.184, 0.92, 1.508], [1.037, 0.21, 8.432], [3.703, 8.141, 5.952], [3.326, 11.03, 10.417], [8.519, 5.589, 4.092], [4.077, 2.25, 0.315], [9.638, 1.495, 0.802], [4.372, 3.329, 4.298], [0.923, 2.064, 11.018], [7.322, 1.335, 6.83], [6.132, 9.418, 10.581]], "Si": [[11.036, 2.292, 1.045], [9.837, 0.003, 5.39], [2.754, 8.0, 7.279], [5.031, 6.683, 9.02], [6.812, 10.697, 9.85], [11.044, 3.25, 6.394], [1.286, 5.833, 5.72], [8.563, 0.352, 0.885], [7.548, 5.2, 5.247], [1.945, 9.482, 2.078], [6.368, 9.643, 4.251], [1.207, 2.239, 3.729], [7.849, 6.513, 7.995], [8.407, 6.224, 10.876], [4.51, 0.742, 11.096], [0.528, 7.074, 2.971], [8.27, 2.31, 5.933], [7.332, 10.836, 6.822], [10.244, 9.656, 2.644], [3.22, 4.298, 3.895], [0.014, 5.224, 0.512]]}}, "structure_relaxed_by_dft": {"cubic_cell_side_angstrom": 11.096, "positions_angstrom": {"B": [[6.386, 5.306, 1.166], [9.82, 8.622, 7.952], [3.964, 4.104, 8.646], [3.999, 4.795, 1.517], [6.148, 0.299, 2.022], [3.918, 9.051, 5.005], [0.55, 0.95, 7.485], [2.797, 11.092, 4.167], [1.236, 9.9, 8.567], [6.437, 8.118, 10.708], [3.256, 3.342, 10.889], [2.563, 9.845, 10.648]], "Mg": [[0.964, 3.399, 9.532], [5.424, 6.699, 3.589], [5.245, 3.902, 5.872], [8.382, 6.939, 2.794]], "O": [[2.068, 9.386, 7.548], [2.646, 5.201, 5.168], [10.833, 9.234, 8.282], [5.757, 0.798, 9.961], [2.238, 1.181, 4.519], [6.033, 5.665, 5.122], [6.412, 6.876, 8.204], [8.975, 1.312, 4.798], [1.552, 9.44, 9.862], [2.961, 3.533, 9.514], [1.806, 8.146, 3.055], [7.264, 5.043, 0.135], [9.393, 2.996, 6.717], [4.84, 8.674, 4.008], [8.699, 5.902, 9.25], [5.403, 7.227, 10.559], [11.077, 0.466, 6.324], [7.345, 8.334, 3.695], [8.163, 5.58, 6.683], [2.997, 4.341, 0.718], [2.78, 9.148, 0.738], [0.444, 1.59, 2.559], [2.703, 10.631, 2.891], [8.266, 10.982, 10.396], [5.257, 4.544, 1.112], [8.988, 10.144, 1.762], [1.689, 6.841, 7.005], [7.266, 3.508, 5.365], [4.224, 3.675, 7.444], [4.966, 0.228, 1.361], [10.368, 10.283, 4.107], [4.618, 5.158, 9.266], [0.599, 2.372, 7.639], [3.414, 10.312, 5.11], [6.608, 6.269, 2.086], [6.973, 10.263, 8.217], [0.466, 9.921, 1.74], [9.529, 6.145, 0.795], [0.339, 5.01, 10.408], [6.292, 10.815, 3.248], [3.844, 7.552, 8.422], [10.554, 3.79, 1.513], [0.356, 4.757, 6.609], [6.348, 9.977, 5.669], [2.002, 3.543, 3.211], [7.725, 7.692, 10.91], [3.766, 5.444, 2.758], [8.778, 7.934, 7.664], [10.222, 7.991, 2.872], [0.258, 2.773, 4.944], [0.47, 6.514, 4.605], [0.688, 6.055, 1.916], [8.84, 10.304, 6.326], [7.223, 0.939, 1.461], [1.022, 0.215, 8.474], [3.645, 8.08, 5.892], [3.364, 10.911, 10.348], [8.607, 5.536, 4.064], [3.951, 2.252, 0.158], [9.724, 1.437, 0.76], [4.386, 3.363, 4.31], [1.022, 2.254, 11.058], [7.234, 1.273, 6.687], [6.159, 9.435, 10.573]], "Si": [[11.059, 2.278, 1.139], [9.856, 0.045, 5.359], [2.792, 7.996, 7.278], [5.03, 6.68, 9.074], [6.808, 10.683, 9.766], [10.965, 3.241, 6.415], [1.301, 5.827, 5.818], [8.59, 0.347, 0.834], [7.584, 5.189, 5.191], [1.985, 9.453, 2.085], [6.334, 9.463, 4.109], [1.249, 2.24, 3.777], [7.961, 6.508, 7.946], [8.334, 6.164, 10.805], [4.49, 0.769, 10.995], [0.545, 7.108, 3.107], [8.207, 2.29, 5.86], [7.306, 10.729, 6.72], [10.245, 9.641, 2.619], [3.226, 4.327, 3.907], [10.929, 5.199, 0.794]]}}, "run_times": ["melt and quench on the learned potential PET-MAD-S 1.6 (with VASP's single points, to correct its pressure), 6 runs (101 to 103 atoms): 3,037 to 4,124 s each on 4 vCPUs (Intel Xeon).", "r²SCAN+rVV10 relaxation in VASP, 6 runs (101 to 103 atoms): 296 to 671 s each on 16 vCPUs (AMD EPYC, Intel Xeon).", "r²SCAN response to a field in VASP, 4 runs (101 to 103 atoms): 1,141 to 1,776 s each on 16 vCPUs (AMD EPYC).", "r²SCAN response to a field in VASP (again, by damped steps, as the Born charges had missed their sum rule), 3 runs (101 to 103 atoms): 1,256 to 2,176 s each on 16 vCPUs (AMD EPYC).", "r²SCAN+rVV10 force constants in VASP, 4 runs (101 to 103 atoms): 475 to 853 s each on 16 vCPUs (AMD EPYC, Intel Xeon).", "r²SCAN+rVV10 elastic constants in VASP, 5 runs (101 to 103 atoms): 903 to 2,032 s each on 16 vCPUs (AMD EPYC, Intel Xeon).", "HSE06 levels in VASP, 4 runs (101 to 103 atoms): 154 to 197 s each on 16 vCPUs (AMD EPYC, Intel Xeon).", "r²SCAN optical spectrum in VASP, 4 runs (101 to 103 atoms): 419 to 881 s each on 16 vCPUs (AMD EPYC, Intel Xeon).", "r²SCAN+rVV10 elastic constants in VASP, with no result: 855 s on 16 vCPUs (Intel Xeon)."]}